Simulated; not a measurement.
{"formula": "Ba6SnNb4O18", "space_group": "R-3m", "property": "point defect", "of": {"defect": "Sn on Nb's site", "site": ["Nb", "6c", 0, 0, 0.2762]}, "method": {"name": "r²SCAN supercell at one k-point, searched from several starting structures in PBEsol, relaxed in VASP, given its energies by single points in our DFT code, corrected for its size, and set against HSE06's band edges", "program": "VASP 6.6.1 for the supercells' structures, with our DFT code for their energies, our DFT code for the band edges and the permittivity, and pydefect 0.10.1 for the correction", "known_error": "This sort of defect wasn't checked systematically, but donors' levels deeper than 0.1 eV were 0.4 eV from measured ones on average, and anion vacancies' 0.6 eV, and localised holes were up to 0.8 eV too deep; formation energies were 0.5 eV off for Schottky and Frenkel pairs, nearly all in halides, and a like calculation of neutral oxygen vacancies was 0.8 eV off. All those tests but the oxygen vacancies' had VASP's energies for the supercells, and not our DFT code's. The cells weren't relaxed again in our DFT code, which would usually change the energies only slightly. A capture's relaxation and emission peak are more sensitive to that."}, "notes": ["This Sn has no valence electron left to give once the defect's charge is −1, so at +1 the further holes are on the host's atoms. Only the nearest neighbours are listed, so longer bonds may be left out. In such a compound of Nb, HSE06's gap may be too wide as well as too narrow, and the levels' depths err with it. The edges' error also passes into the formation energies of charged states, and of those with a shallow or localised carrier.", "The remaining notes are on the crystal's structure and ground state.", "In a wide-gap oxide of Ti, V, Nb, Ta, Mo or W, the gap in r²SCAN is typically 0 to 15% below the measured edge of absorption, by our tests."], "caution": "Some of these results are doubtful; see the notes after them.", "values": {"host_band_gap_eV": 4.76, "stable_charges": null, "transition_levels": [{"charges": "+1/0", "above_valence_band_eV": null, "below_conduction_band_eV": null}, {"charges": "0/-1", "above_valence_band_eV": null, "below_conduction_band_eV": null}], "formation_energy_with_fermi_level_at_valence_band_top_eV": {"+1": null, "0": 1.53, "-1": 2.33}, "formation_energy_with_fermi_level_in_mid_gap_eV": -0.05, "growth_for_these_energies": {"favours_the_defect": "most", "chemical_potentials_from_elements_at_0_K_eV": {"Sn": -4.12, "Nb": -9.05}, "in_equilibrium_with": ["O₂ gas at 1000 K and 1 bar", "solid BaSnO₃ from the Materials Project", "solid Ba₄Sn₃O₁₀ (structure by analogy)"]}, "opposite_growth": {"chemical_potentials_from_elements_at_0_K_eV": {"Sn": 0.0, "Nb": -3.7}, "in_equilibrium_with": ["elemental Sn", "solid Ba₅Nb₄O₁₅ from the Materials Project"], "adds_to_formation_energy_eV": 1.23}, "unpaired_electrons": {"+1": null, "0": 1, "-1": 0}, "capture_of_a_carrier": {"charge_before": 0, "captures": "electron", "zero_phonon_line_eV": 3.96, "relaxation_energy_eV": 1.2, "mean_phonon_energy_meV": 50, "huang_rhys_factor": 23.8, "classical_barrier_to_nonradiative_capture_eV": 1.58, "emission_peak_if_radiative_eV": 2.76, "emission_width_at_300_K_eV": 0.67}}, "structure": {"cell": {"a": 5.816, "c": 42.607}, "sites": [["Ba", "6c", 0, 0, 0.086], ["Ba", "6c", 0, 0, 0.1864], ["Ba", "6c", 0, 0, 0.3614], ["Sn", "3a", 0, 0, 0], ["Nb", "6c", 0, 0, 0.2762], ["Nb", "6c", 0, 0, 0.4492], ["O", "18h", 0.1635, 0.8365, 0.6944], ["O", "18h", 0.1636, 0.8364, 0.2521], ["O", "18h", 0.1634, 0.8366, 0.5313]], "relaxed_in": "r²SCAN", "starting_structure": "a calculated one from the Materials Cloud three-dimensional crystals database, as copied in the data set Massive Atomic Diversity"}, "ground_state": {"method": "r²SCAN", "program": "our DFT code", "energy_above_hull_meV_per_atom": 0, "magnetic_order": "none"}, "notes_on_the_results": {"notes": ["Charges from +1 to −1 were calculated, in a supercell of 87 atoms whose images lie 10.1 Å apart. There, at one mean-value k-point, away from Γ, VASP relaxed ten defect structures with PBEsol, and then, with r²SCAN, the best at each charge that the defect held. A relaxation stops, often at its first step in the second functional, once it is predicted to gain under 4 meV more in the first or 8 meV in the second, and that gain is counted. One that runs out of steps may have up to 50 meV left. The size correction (after Kumagai and Oba) uses a static permittivity of 20 to 37 by axis. Of two sites it is on the one that is lowest at a charge of −1, by 0.98 eV in PBEsol. Its other charges were started only there, and on another site its levels may differ.", "Aligned by the mean electrostatic potential, HSE06's valence-band top lies 0.74 eV below r²SCAN's, and its conduction-band bottom 0.31 eV above r²SCAN's, whose gap is 3.72 eV with the supercell's settings. These values leave out spin–orbit coupling, which narrows the ground state's gap by 0.02 eV. Unless it is said below, a deep level stays put while those edges move, so its depth changes by that edge's shift.", "The formation energies and levels are from single points in our DFT code with r²SCAN, at the same k-point, on the structures that VASP relaxed: the perfect cell's and the defect's at charges of +1, 0 and −1, and also as the trapped hole distorts it. The elements' energies are our DFT code's too, as the chemical potentials are. The structures, the spins, the orbitals that decide which states count and the relaxation that follows a capture are VASP's. So are r²SCAN's own gap and band edges above, and the energy by which the perfect crystal traps a carrier, which therefore compares only roughly with the energies here.", "The level (+1/0) isn't settled, since if the localised hole comes out too deep, it comes out too near the valence band. At the level (0/−1) the hole is localised on a pair of O that were 2.85 Å apart. Its energy is taken from the orbital that it empties, in the distorted cell with that orbital filled, since r²SCAN would spread it out, and moves with the valence-band top from r²SCAN to HSE06.", "At a charge of −1, it has 6 O at 2.05 to 2.09 Å, where Nb had 6 O at 1.94 to 2.07 Å. At a charge of +1, it has 6 O at 1.97 to 2.09 Å, where Nb had 6 O at 1.94 to 2.07 Å, and lies 0.3 Å off the site, and 2 O atoms have moved 0.6 to 0.8 Å off their sites. At a charge of 0 the defect has the localised hole. It is shared by two O, which close from 2.85 to 2.47 Å and hold 49% and 35% of its orbital.", "At a charge of 0 the defect can capture an electron from the conduction-band bottom, which frees 3.96 eV. The atoms then move, by 3.4 amu^½ Å in mass-weighted distance, and give 1.20 eV to phonons, so the emission peaks at 2.76 eV. Of that relaxation, 0.30 eV is the correction for the cell's size, mostly for the ions' polarisation beyond it. The motion and its forces are only those within the cell. By the forces that set off that motion, the phonons' mean energy is 50 meV, and so the Huang–Rhys factor is 24. That makes the band 0.58 eV wide at half its height in the cold, and 0.67 eV at 300 K. The two states' parabolas cross 1.6 eV up, which is the classical barrier to capture without light. Any error in HSE06's gap passes into these energies. Stiff modes rule the phonons' mean energy, so the Huang–Rhys factor is a lower bound. The electron is taken from its band's edge, though by this method it first traps itself in this crystal, by 0.57 eV, which would lower the zero-phonon line by as much. In our tests in GaN, this method's emission peaks were 0.15 to 0.9 eV too low.", "By this method a hole also traps itself in the perfect crystal, by 0.61 eV, so no more than the rest of its depth binds it to the defect.", "O₂ is taken as no richer than at 1000 K and 1 bar, and all else is at 0 K. With the Fermi level less than 2.43 eV below the conduction-band bottom its energy is below zero, so it would form until it had pushed the Fermi level back.", "With two or more holes, this defect may have a lower structure than the search found, since two O atoms can then bond, and not every pair was tried. So the values that this is likeliest to change aren't given, and the others are for the structures that were found."]}, "run_times": {"this_property": ["Our DFT code, r²SCAN single point (29 atoms, 32 k-points): 14 s on 4 vCPUs (AMD EPYC).", "Our DFT code, HSE06 single point with band energies (29 atoms, 16 k-points, bands at 5 k-points): 3.0 min on 16 vCPUs (AMD EPYC).", "Our DFT code, r²SCAN single point with band energies (29 atoms, 50 k-points, bands at 4 k-points): 18 s on 4 vCPUs (AMD EPYC).", "Our DFT code, r²SCAN DFPT Γ-point phonons, permittivity and Born charges with their ground state (29 atoms, 32 k-points, further k-points of its own for the field's response): 1.8 min on 16 vCPUs (AMD EPYC).", "pydefect, finite-size charge corrections, 15 runs: 2 to 3 s each on 4 vCPUs (AMD EPYC), summing to 39 s.", "Our DFT code, r²SCAN single point, 5 runs (87 atoms, 1 k-point): from 23 s (charged cell) to 2.4 min (spin-polarised) on 4 vCPUs (Intel Xeon), summing to 7.0 min.", "Our DFT code, r²SCAN single point with band energies (29 atoms, 50 k-points, bands at 13 k-points): 47 s on 4 vCPUs (Intel Xeon).", "Its runs, timed or not, include those on the perfect crystal, and any on an element, but not those behind its hull of competing phases."]}}